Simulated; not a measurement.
{"formula": "Sc2VRu3", "space_group": "Cmmm", "property": "Bader charges", "method": {"name": "r²SCAN, with Bader's analysis of the density", "program": "our DFT code", "known_error": "In our tests on over 100 crystals, our DFT code's and VASP's mean charges of an element differed by 0.01 e in the median, and by about 0.3 e at most, in perchlorates, where our DFT code's match a calculation with all the electrons."}, "notes": ["Sites are numbered by element in the order of the structure's list, and are given only where an element's atoms differ by 0.05 e or more.", "A Bader charge is not an oxidation state: in a salt it's usually smaller, and in an alloy it also counts how the atoms share the space.", "Our own script averages the atoms' charges, and gives any maximum of the density on a bond between two like atoms of a non-metal or metalloid to those atoms.", "Electrons between the atoms, as in an electride, count as an atom's unless the density has a maximum there."], "structure": {"cell": {"a": 4.402, "b": 13.188, "c": 6.304}, "sites": [["Sc", "2a", 0, 0, 0], ["Sc", "2d", 0, 0, 0.5], ["Sc", "4i", 0, 0.3338, 0], ["V", "4j", 0, 0.3327, 0.5], ["Ru", "4l", 0, 0.5, 0.2636], ["Ru", "8n", 0, 0.1723, 0.2697]], "relaxed_in": "r²SCAN", "starting_structure": "a calculated one from the Alexandria database"}, "values": {"mean_charges_e": {"Sc": 1.49, "V": 1.11, "Ru": -1.36}, "charges_of_unlike_sites_e": {"Ru1": -1.43, "Ru2": -1.33}, "mean_basin_volumes_Å3": {"Sc": 9.7, "V": 10.0, "Ru": 20.7}}, "ground_state": {"method": "r²SCAN", "program": "our DFT code", "energy_above_hull_meV_per_atom": 0, "magnetic_order": "none"}, "run_times": {"this_property": ["Our DFT code, r²SCAN single point with Bader charges (12 atoms, 480 k-points): 39 s on 4 vCPUs (AMD EPYC)."]}}